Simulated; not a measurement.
{"formula": "Mg3RhAu", "space_group": "Cmcm", "property": "electric field gradients and quadrupole couplings", "method": {"name": "r²SCAN", "program": "dft", "known_error": "These runs use's own PAW data, which differ from the ground state's."}, "notes": ["The gradients are for atoms at rest. Vzz is the tensor's principal value of largest size. A coupling is the size of eQVzz/h, for the isotope's tabulated quadrupole moment Q (Stone, IAEA, INDC(NDS)-0833, 2021). A site's number counts its element's sites in the structure's order.", "Spin–orbit coupling is left out, which can move the gradients at and beside Au. In our tests it moved some heavy elements' by next to nothing, and Bi's in Bi₂Se₃ by over half."], "caution": "Some of these results are doubtful; see the notes after them.", "values": {"sites": {"Mg1": {"Vzz_1e21_V_per_m2": -0.62, "asymmetry": 0.02, "isotope": "25Mg", "quadrupole_coupling_size_MHz": 3.01, "highest_NQR_line_MHz": 0.902}, "Mg2": {"Vzz_1e21_V_per_m2": 0.2, "asymmetry": 0.12, "isotope": "25Mg", "quadrupole_coupling_size_MHz": 0.973, "highest_NQR_line_MHz": 0.291}, "Mg3": {"Vzz_1e21_V_per_m2": 1.0, "asymmetry": 0.92, "isotope": "25Mg", "quadrupole_coupling_size_MHz": 4.8, "highest_NQR_line_MHz": 1.28}, "Rh": {"Vzz_1e21_V_per_m2": -2.37, "asymmetry": 0.16}, "Au": {"Vzz_1e21_V_per_m2": -0.76, "asymmetry": 0.68, "Vzz_axis": "along b", "isotope": "197Au", "quadrupole_coupling_size_MHz": 10.0, "highest_NQR_line_MHz": 5.38}}}, "structure": {"cell": {"a": 4.577, "b": 16.163, "c": 4.578}, "sites": [["Mg", "4c", 0, 0.0613, 0.25], ["Mg", "4c", 0, 0.2491, 0.25], ["Mg", "4c", 0, 0.4347, 0.25], ["Rh", "4c", 0, 0.8485, 0.25], ["Au", "4c", 0, 0.655, 0.25]], "relaxed_in": "r²SCAN", "starting_structure": "a calculated one from the Alexandria database"}, "ground_state": {"method": "r²SCAN", "program": "dft", "energy_above_hull_meV_per_atom": 46, "magnetic_order": "none"}, "notes_on_the_results": {"notes": ["At Au, a coarser mesh of k-points changes the gradient by 11%.", "By Löwdin's projections in the DFT code, Au's d orbitals hold 9.81 electrons, and dxy + dx²−y² − (dxz + dyz)/2 − dz² is 0.00, with z along the axis of Vzz. These counts move charge from anions to cations, so they compare only between sites with like neighbours, and to about 0.03 electron. A positive imbalance makes Vzz more positive, but uneven p orbitals, which aren't counted, often outweigh it.", "The gradient at Au is less sure than the known error says. Those of linear gold(I) were 11 to 38% too small, and those of square-planar gold(III) up to 1.9 mm/s off, most of all where the measured one is near zero.", "At Mg1, Mg2, Mg3 and Rh, a coarser mesh of k-points may change the gradient by up to a quarter, or by 0.04 × 10²¹ V/m² where it is small.", "Where the asymmetry is near 1, Vzz's sign and axis say little."]}, "run_times": {"this_property": ["r²SCAN single point with electric field gradients (10 atoms, 2,250 k-points): 2.9 min on 4 vCPUs (Intel Xeon).", "r²SCAN single point with electric field gradients on a coarser k-mesh as a check (10 atoms, 1,188 k-points): 2.1 min on 4 vCPUs (Intel Xeon).", "r²SCAN single point (10 atoms, 540 k-points): 40 s on 4 vCPUs (AMD EPYC).", "Together these used 23 vCPU-minutes."]}}